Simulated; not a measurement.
{"formula": "Mg7Si4O14(OH)2", "space_group": "C2", "property": "the elastic constants, and the bulk, shear and Young's moduli", "method": {"name": "small strains, starting from the crystal as relaxed in MS2", "program": "VASP 6.6.1", "run_in": "MS2", "as_run": ["VASP strained the relaxed crystal, in MS2."], "by_quantity": ["elastic constant C₁₁, elastic constant C₁₂, elastic constant C₁₃, elastic constant C₃₃, elastic constant C₄₄, elastic constant C₆₆: MS2; in the model cell's axes, which needn't be the real crystal's"], "in_general": "The cell is strained slightly along each independent direction, its atoms are relaxed, and the elastic constants are read from the stresses, in the ground state's own method and magnetic order. The moduli are Hill's means for a dense polycrystal at 0 K. They say how a perfect crystal gives at first, and nothing of when it yields or breaks. Our DFT code, VASP or ABINIT gives the forces and stresses, and our own scripts fit the constants to them. Outside our DFT code they also relax the atoms, and they correct VASP's stress for its cutoff.", "caveats": ["Real hydrous wadsleyite has its Mg vacancies mostly on one site, at random, with H on the O beside them. This is an ordered model of it."]}, "notes": ["VASP strained the relaxed crystal, in MS2."], "values": {"bulk_modulus_in_GPa": 147, "shear_modulus_in_GPa": 94, "Young's_modulus_in_GPa": 233}, "structure": {"cell": {"a": 10.187, "b": 11.579, "c": 5.657, "beta": 126.41}, "sites": [["Mg", "2a", 0, 0, 0], ["Mg", "2a", 0, 0.2688, 0], ["Mg", "2b", 0, -0.008, 0.5], ["Mg", "4c", 0.2206, 0.6345, 0.9794], ["Mg", "4c", 0.2277, 0.3786, -0.0507], ["H", "4c", 0.067, 0.1683, 0.4113], ["Si", "4c", 0.1374, 0.5053, 0.382], ["Si", "4c", 0.1343, 0.7614, 0.3887], ["O", "4c", 0.0107, 0.4003, 0.2519], ["O", "4c", 0.0038, 0.8691, 0.2526], ["O", "4c", 0.019, 0.1287, 0.769], ["O", "4c", 0.0343, 0.6329, 0.2869], ["O", "4c", 0.2494, 0.5072, 0.2594], ["O", "4c", 0.2516, 0.5094, 0.7444], ["O", "4c", 0.2417, 0.7545, 0.2641], ["O", "4c", 0.248, 0.76, 0.7503]], "relaxed_in": "MS2", "starting_structure": "a guess, made by putting two H in place of one Mg in eight in wadsleyite from the Crystallography Open Database"}, "notes_on_the_results": {"notes": ["Elastic constants in GPa (atoms relaxed under strains of about 1%, x along a and y in the plane of a and b): C₁₁ = 265, C₁₂ = 69.0, C₁₃ = 91.8, C₂₂ = 299, C₂₃ = 76.9, C₃₃ = 289, C₄₄ = 91.7, C₅₅ = 94.9, C₆₆ = 86.0, C₁₅ = −22.3, C₂₅ = 12.8, C₃₅ = −12.9, C₄₆ = 2.5.", "A polycrystal, by Hill's mean: bulk modulus 147 GPa, shear modulus 94.5 GPa, Young's modulus 233 GPa, Poisson's ratio 0.24."]}, "run_times": {"this_calculation": ["The learned potential PET-OMat, finite-difference Hessian to precondition DFT's relaxation, 9 runs (29 atoms): 12 to 26 s each on 4 vCPUs, summing to 3.1 min.", "VASP, MS2 relaxation in a fixed cell for the elastic constants, 9 runs (29 atoms, 72 k-points): from 5.3 min (2 steps) to 15 min (4 steps) on 16 vCPUs (AMD EPYC), summing to 95 min.", "Together these used 26 vCPU-hours."]}}